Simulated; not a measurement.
{"material": "amorphous Hf₀.₉Si₀.₁O₁.₇₁N₀.₁₉ on GaN", "family": "amorphous insulators on GaN and silicon carbide", "design": {"channel": "GaN", "host": "Hf", "guest": "Si", "share": 0.1, "nitrogen": 0.1}, "what": "one periodic stack of amorphous Hf₀.₉Si₀.₁O₁.₇₁N₀.₁₉ and GaN(0001), with two interfaces", "formula": "Ga120Hf33H18N128O71Si4", "method": "Quenched from the melt with the learned potential PET-MAD, and partly relaxed in r²SCAN with the channel's inner planes held. The barriers use this stack's line-up, HSE06 edges for the channel, and dielectric-dependent PBE0 edges for the vibrating glass. The channel is two mirrored halves, whose backs are capped with hydrogen and face each other across a gap.", "check_against_measurements": {"summary": "Barriers for holes were compared with 18 photoemission values from three groups, mostly of simple oxides on GaN. A change of insulator within one group's values was 0.63 eV off, against 1.03 eV for predicting no change, but among the metal oxides alone it was hardly better than predicting no change. Barriers for electrons failed the same check (1.6 eV off, no better than no change), and oxynitrides, the interface's own dipole and the other properties are unchecked.", "properties": {"barrier for holes": {"bar": "missed, with an error in a change of 0.63 eV, where 0.5 was allowed and predicting no change gives 1.03", "least_change_taken_as_resolved": "0.65 eV"}}, "failed": {"barrier for electrons": "an error in a change of 1.63 eV, against a bar of 0.50 and 1.60 for predicting no change"}}, "known_limit": "Against 12 measured cases on GaN and SiC, ten of this method's conduction edges were within about 0.8 eV, as often high as low. MgO's was about 3 eV too low, and that of an oxide of Al and Ti 1.5 eV too high. So a change in the barrier for electrons between insulators was no better than predicting none.", "caveats": ["By our own rule, a cell is partly crystallised if its cations' strongest Bragg peak is over half a perfect crystal's. Glassy ones have 0.15 to 0.4 of it, and some lie between.", "The hybrid's gaps of these glasses can miss those of real films by about 2 eV either way. Silica's is 9.9 eV against a measured 8.9 (Afanas'ev and Stesmans, 2000), and MgO's barriers on GaN are 2.3 eV for holes and 0.1 for electrons, against a measured 1.2 and 2.8 (Supardan and colleagues, 2019)."], "against_photoemission": "This very pair wasn't compared. In the check's HfO₂ on GaN, the barrier for holes is 0.31 eV above the median of 2 series of measurements (whose values span 1.3 eV). Nitrogen moves the valence edge, and this design may miss by another amount.", "quench_ps": 13.8, "partly_crystallised": false, "strongest_bragg_peak_of_the_cations": 0.228, "barriers_ev": {"electrons": 1.979, "holes": 0.333}, "r2scan_gap_at_one_k_point_ev": 1.737, "largest_force_left_ev_angstrom": 0.045, "structure_from_learned_potential": {"lattice_angstrom": [[9.567, 5.524, 0.0], [-9.567, 5.524, 0.0], [0.0, 0.0, 44.453]], "sites_fractional": [["Ga", 0.0012, 0.4954, 0.6303], ["Ga", 0.1687, 0.8298, 0.63], ["Ga", 0.0046, 0.9989, 0.631], ["Ga", 0.1682, 0.3272, 0.6314], ["Ga", 0.3385, 0.6642, 0.6319], ["Ga", 0.3337, 0.1583, 0.6302], ["Ga", 0.505, 0.4961, 0.6307], ["Ga", 0.675, 0.8326, 0.6306], ["Ga", 0.5046, 0.9982, 0.6259], ["Ga", 0.6699, 0.3296, 0.6304], ["Ga", 0.8419, 0.6671, 0.6343], ["Ga", 0.8341, 0.1651, 0.6309], ["N", 0.1706, 0.6625, 0.617], ["N", 0.3347, 0.994, 0.6151], ["N", 0.1701, 0.1641, 0.6162], ["N", 0.3356, 0.4947, 0.6176], ["N", 0.5059, 0.8301, 0.6163], ["N", 0.5015, 0.3278, 0.6174], ["N", 0.6731, 0.664, 0.6172], ["N", 0.8376, 0.0009, 0.6171], ["N", 0.6717, 0.1672, 0.6149], ["N", 0.8349, 0.4982, 0.6172], ["N", 0.0033, 0.832, 0.6167], ["N", 0.0024, 0.3291, 0.6169], ["Ga", 0.1675, 0.6662, 0.5728], ["Ga", 0.3326, 0.9992, 0.5717], ["Ga", 0.1668, 0.1664, 0.5726], ["Ga", 0.3334, 0.4991, 0.5732], ["Ga", 0.5007, 0.8318, 0.5723], ["Ga", 0.5002, 0.3326, 0.5728], ["Ga", 0.6682, 0.6663, 0.5731], ["Ga", 0.834, 0.0003, 0.5728], ["Ga", 0.6682, 0.1678, 0.5716], ["Ga", 0.8335, 0.5005, 0.5731], ["Ga", 0.9998, 0.8328, 0.5729], ["Ga", 0.0004, 0.3327, 0.5728], ["N", 0.0, 0.5, 0.5584], ["N", 0.1667, 0.8333, 0.5584], ["N", 0.0, 0.0, 0.5584], ["N", 0.1667, 0.3333, 0.5584], ["N", 0.3333, 0.6667, 0.5584], ["N", 0.3333, 0.1667, 0.5584], ["N", 0.5, 0.5, 0.5584], ["N", 0.6667, 0.8333, 0.5584], ["N", 0.5, 0.0, 0.5584], ["N", 0.6667, 0.3333, 0.5584], ["N", 0.8333, 0.6667, 0.5584], ["N", 0.8333, 0.1667, 0.5584], ["Ga", 0.0, 0.5, 0.5143], ["Ga", 0.1667, 0.8333, 0.5143], ["Ga", 0.0, 0.0, 0.5143], ["Ga", 0.1667, 0.3333, 0.5143], ["Ga", 0.3333, 0.6667, 0.5143], ["Ga", 0.3333, 0.1667, 0.5143], ["Ga", 0.5, 0.5, 0.5143], ["Ga", 0.6667, 0.8333, 0.5143], ["Ga", 0.5, 0.0, 0.5143], ["Ga", 0.6667, 0.3333, 0.5143], ["Ga", 0.8333, 0.6667, 0.5143], ["Ga", 0.8333, 0.1667, 0.5143], ["N", 0.1667, 0.6667, 0.4999], ["N", 0.3333, 1.0, 0.4999], ["N", 0.1667, 0.1667, 0.4999], ["N", 0.3333, 0.5, 0.4999], ["N", 0.5, 0.8333, 0.4999], ["N", 0.5, 0.3333, 0.4999], ["N", 0.6667, 0.6667, 0.4999], ["N", 0.8333, 1.0, 0.4999], ["N", 0.6667, 0.1667, 0.4999], ["N", 0.8333, 0.5, 0.4999], ["N", 0.0, 0.8333, 0.4999], ["N", 1.0, 0.3333, 0.4999], ["Ga", 0.1667, 0.6667, 0.4559], ["Ga", 0.3333, 1.0, 0.4559], ["Ga", 0.1667, 0.1667, 0.4559], ["Ga", 0.3333, 0.5, 0.4559], ["Ga", 0.5, 0.8333, 0.4559], ["Ga", 0.5, 0.3333, 0.4559], ["Ga", 0.6667, 0.6667, 0.4559], ["Ga", 0.8333, 1.0, 0.4559], ["Ga", 0.6667, 0.1667, 0.4559], ["Ga", 0.8333, 0.5, 0.4559], ["Ga", 0.0, 0.8333, 0.4559], ["Ga", 1.0, 0.3333, 0.4559], ["N", 0.0, 0.5, 0.4415], ["N", 0.1667, 0.8333, 0.4415], ["N", 0.0, 0.0, 0.4415], ["N", 0.1667, 0.3333, 0.4415], ["N", 0.3333, 0.6667, 0.4415], ["N", 0.3333, 0.1667, 0.4415], ["N", 0.5, 0.5, 0.4415], ["N", 0.6667, 0.8333, 0.4415], ["N", 0.5, 0.0, 0.4415], ["N", 0.6667, 0.3333, 0.4415], ["N", 0.8333, 0.6667, 0.4415], ["N", 0.8333, 0.1667, 0.4415], ["Ga", 0.0, 0.5, 0.3975], ["Ga", 0.1667, 0.8333, 0.3975], ["Ga", 0.0, 0.0, 0.3975], ["Ga", 0.1667, 0.3333, 0.3975], ["Ga", 0.3333, 0.6667, 0.3975], ["Ga", 0.3333, 0.1667, 0.3975], ["Ga", 0.5, 0.5, 0.3975], ["Ga", 0.6667, 0.8333, 0.3975], ["Ga", 0.5, 0.0, 0.3975], ["Ga", 0.6667, 0.3333, 0.3975], ["Ga", 0.8333, 0.6667, 0.3975], ["Ga", 0.8333, 0.1667, 0.3975], ["N", 0.1667, 0.6667, 0.3831], ["N", 0.3333, 1.0, 0.3831], ["N", 0.1667, 0.1667, 0.3831], ["N", 0.3333, 0.5, 0.3831], ["N", 0.5, 0.8333, 0.3831], ["N", 0.5, 0.3333, 0.3831], ["N", 0.6667, 0.6667, 0.3831], ["N", 0.8333, 1.0, 0.3831], ["N", 0.6667, 0.1667, 0.3831], ["N", 0.8333, 0.5, 0.3831], ["N", 0.0, 0.8333, 0.3831], ["N", 1.0, 0.3333, 0.3831], ["H", 0.3333, 1.0, 0.3601], ["H", 0.1667, 0.1667, 0.3601], ["H", 0.3333, 0.5, 0.3601], ["H", 0.5, 0.8333, 0.3601], ["H", 0.6667, 0.6667, 0.3601], ["H", 0.6667, 0.1667, 0.3601], ["H", 0.8333, 0.5, 0.3601], ["H", 0.0, 0.8333, 0.3601], ["H", 1.0, 0.3333, 0.3601], ["Ga", 0.0014, 0.5048, 0.0001], ["Ga", 0.1664, 0.837, 0.0006], ["Ga", 0.0016, 0.0036, 0.9989], ["Ga", 0.1659, 0.3369, 0.9979], ["Ga", 0.3336, 0.6723, 0.001], ["Ga", 0.3352, 0.1707, 0.004], ["Ga", 0.5004, 0.5041, 0.0018], ["Ga", 0.6629, 0.83, 0.9995], ["Ga", 0.5005, 0.0002, 0.0019], ["Ga", 0.6681, 0.341, 0.9991], ["Ga", 0.8362, 0.6803, 0.0014], ["Ga", 0.8285, 0.1694, 0.0016], ["N", 0.1658, 0.6704, 0.0146], ["N", 0.3333, 0.0014, 0.0155], ["N", 0.1666, 0.1728, 0.0141], ["N", 0.3314, 0.5024, 0.0137], ["N", 0.5007, 0.8346, 0.0157], ["N", 0.5028, 0.3392, 0.0155], ["N", 0.6653, 0.668, 0.0158], ["N", 0.8313, 0.0003, 0.0127], ["N", 0.6623, 0.172, 0.0152], ["N", 0.8364, 0.509, 0.0135], ["N", 0.0045, 0.8417, 0.0155], ["N", 0.0, 0.3363, 0.0138], ["Ga", 0.1665, 0.6673, 0.0586], ["Ga", 0.3332, 0.9994, 0.0591], ["Ga", 0.1659, 0.1676, 0.0583], ["Ga", 0.3327, 0.4998, 0.0582], ["Ga", 0.5004, 0.8333, 0.059], ["Ga", 0.5015, 0.3346, 0.059], ["Ga", 0.6666, 0.667, 0.0591], ["Ga", 0.833, 0.9994, 0.0577], ["Ga", 0.6657, 0.1676, 0.0588], ["Ga", 0.8338, 0.5012, 0.058], ["Ga", 0.001, 0.8347, 0.0588], ["Ga", 0.0008, 0.334, 0.0581], ["N", 0.0, 0.5, 0.0728], ["N", 0.1667, 0.8333, 0.0728], ["N", 0.0, 0.0, 0.0728], ["N", 0.1667, 0.3333, 0.0728], ["N", 0.3333, 0.6667, 0.0728], ["N", 0.3333, 0.1667, 0.0728], ["N", 0.5, 0.5, 0.0728], ["N", 0.6667, 0.8333, 0.0728], ["N", 0.5, 0.0, 0.0728], ["N", 0.6667, 0.3333, 0.0728], ["N", 0.8333, 0.6667, 0.0728], ["N", 0.8333, 0.1667, 0.0728], ["Ga", 0.0, 0.5, 0.1169], ["Ga", 0.1667, 0.8333, 0.1169], ["Ga", 0.0, 0.0, 0.1169], ["Ga", 0.1667, 0.3333, 0.1169], ["Ga", 0.3333, 0.6667, 0.1169], ["Ga", 0.3333, 0.1667, 0.1169], ["Ga", 0.5, 0.5, 0.1169], ["Ga", 0.6667, 0.8333, 0.1169], ["Ga", 0.5, 0.0, 0.1169], ["Ga", 0.6667, 0.3333, 0.1169], ["Ga", 0.8333, 0.6667, 0.1169], ["Ga", 0.8333, 0.1667, 0.1169], ["N", 0.1667, 0.6667, 0.1313], ["N", 0.3333, 1.0, 0.1313], ["N", 0.1667, 0.1667, 0.1313], ["N", 0.3333, 0.5, 0.1313], ["N", 0.5, 0.8333, 0.1313], ["N", 0.5, 0.3333, 0.1313], ["N", 0.6667, 0.6667, 0.1313], ["N", 0.8333, 1.0, 0.1313], ["N", 0.6667, 0.1667, 0.1313], ["N", 0.8333, 0.5, 0.1313], ["N", 0.0, 0.8333, 0.1313], ["N", 1.0, 0.3333, 0.1313], ["Ga", 0.1667, 0.6667, 0.1753], ["Ga", 0.3333, 1.0, 0.1753], ["Ga", 0.1667, 0.1667, 0.1753], ["Ga", 0.3333, 0.5, 0.1753], ["Ga", 0.5, 0.8333, 0.1753], ["Ga", 0.5, 0.3333, 0.1753], ["Ga", 0.6667, 0.6667, 0.1753], ["Ga", 0.8333, 1.0, 0.1753], ["Ga", 0.6667, 0.1667, 0.1753], ["Ga", 0.8333, 0.5, 0.1753], ["Ga", 0.0, 0.8333, 0.1753], ["Ga", 1.0, 0.3333, 0.1753], ["N", 0.0, 0.5, 0.1897], ["N", 0.1667, 0.8333, 0.1897], ["N", 0.0, 0.0, 0.1897], ["N", 0.1667, 0.3333, 0.1897], ["N", 0.3333, 0.6667, 0.1897], ["N", 0.3333, 0.1667, 0.1897], ["N", 0.5, 0.5, 0.1897], ["N", 0.6667, 0.8333, 0.1897], ["N", 0.5, 0.0, 0.1897], ["N", 0.6667, 0.3333, 0.1897], ["N", 0.8333, 0.6667, 0.1897], ["N", 0.8333, 0.1667, 0.1897], ["Ga", 0.0, 0.5, 0.2337], ["Ga", 0.1667, 0.8333, 0.2337], ["Ga", 0.0, 0.0, 0.2337], ["Ga", 0.1667, 0.3333, 0.2337], ["Ga", 0.3333, 0.6667, 0.2337], ["Ga", 0.3333, 0.1667, 0.2337], ["Ga", 0.5, 0.5, 0.2337], ["Ga", 0.6667, 0.8333, 0.2337], ["Ga", 0.5, 0.0, 0.2337], ["Ga", 0.6667, 0.3333, 0.2337], ["Ga", 0.8333, 0.6667, 0.2337], ["Ga", 0.8333, 0.1667, 0.2337], ["N", 0.1667, 0.6667, 0.2481], ["N", 0.3333, 1.0, 0.2481], ["N", 0.1667, 0.1667, 0.2481], ["N", 0.3333, 0.5, 0.2481], ["N", 0.5, 0.8333, 0.2481], ["N", 0.5, 0.3333, 0.2481], ["N", 0.6667, 0.6667, 0.2481], ["N", 0.8333, 1.0, 0.2481], ["N", 0.6667, 0.1667, 0.2481], ["N", 0.8333, 0.5, 0.2481], ["N", 0.0, 0.8333, 0.2481], ["N", 1.0, 0.3333, 0.2481], ["H", 0.3333, 1.0, 0.271], ["H", 0.1667, 0.1667, 0.271], ["H", 0.3333, 0.5, 0.271], ["H", 0.5, 0.8333, 0.271], ["H", 0.6667, 0.6667, 0.271], ["H", 0.6667, 0.1667, 0.271], ["H", 0.8333, 0.5, 0.271], ["H", 0.0, 0.8333, 0.271], ["H", 1.0, 0.3333, 0.271], ["O", 0.0104, 0.5123, 0.9574], ["Hf", 0.4414, 0.335, 0.9317], ["O", 0.3661, 0.1797, 0.9628], ["O", 0.2498, 0.8036, 0.7268], ["Hf", 0.4869, 0.8147, 0.93], ["O", 0.8393, 0.7632, 0.964], ["O", 0.3136, 0.6734, 0.9594], ["Hf", 0.6059, 0.308, 0.8756], ["O", 0.6981, 0.8246, 0.6728], ["O", 0.1838, 0.8211, 0.6721], ["O", 0.8557, 0.5085, 0.7252], ["O", 0.7679, 0.9283, 0.7332], ["Hf", 0.8109, 0.3154, 0.8046], ["O", 0.663, 0.9895, 0.9193], ["Hf", 0.4974, 0.6809, 0.8635], ["N", 0.4408, 0.2762, 0.7862], ["O", 0.6332, 0.1525, 0.7826], ["Hf", 0.2921, 0.1158, 0.8095], ["O", 0.4911, 0.8271, 0.8413], ["O", 0.1453, 0.2946, 0.6733], ["O", 0.616, 0.9056, 0.7805], ["O", 0.1636, 0.8598, 0.9588], ["Hf", 0.1213, 0.5939, 0.8055], ["Hf", 0.8925, 0.2882, 0.872], ["O", 0.2241, 0.0833, 0.8542], ["N", 0.3029, 0.0815, 0.7266], ["Si", 0.7743, 0.1415, 0.9287], ["Hf", 0.4901, 0.1837, 0.7525], ["O", 0.5656, 0.3557, 0.7295], ["O", 0.5101, 0.581, 0.7843], ["O", 0.378, 0.6698, 0.6721], ["Hf", 0.005, 0.8513, 0.9283], ["O", 0.9456, 0.4756, 0.7789], ["O", 0.7455, 0.2535, 0.9088], ["O", 0.8525, 0.6406, 0.9215], ["N", 0.1197, 0.0582, 0.783], ["Hf", 0.0266, 0.3455, 0.7013], ["O", 0.6065, 0.7369, 0.903], ["O", 0.4769, 0.3367, 0.8486], ["N", 0.6905, 0.6588, 0.7246], ["O", 0.0009, 0.4839, 0.6719], ["Hf", 0.6732, 0.6553, 0.9339], ["O", 0.28, 0.3095, 0.9064], ["O", 0.8855, 0.9195, 0.8391], ["O", 0.8053, 0.4574, 0.8812], ["O", 0.9815, 0.7634, 0.7316], ["O", 0.1222, 0.5348, 0.7205], ["Hf", 0.4699, 0.9274, 0.8062], ["Hf", 0.0827, 0.149, 0.921], ["O", 0.0068, 0.0004, 0.6726], ["Hf", 0.6906, 0.492, 0.7007], ["N", 0.9319, 0.9549, 0.9009], ["Hf", 0.1026, 0.2411, 0.7774], ["Hf", 0.1827, 0.518, 0.9321], ["O", 0.0694, 0.7313, 0.7825], ["O", 0.3458, 0.6392, 0.9041], ["O", 0.6655, 0.3069, 0.6737], ["Si", 0.659, 0.1589, 0.6859], ["Hf", 0.5446, 0.4525, 0.8076], ["O", 0.6835, 0.3848, 0.9582], ["Hf", 0.147, 0.9288, 0.7554], ["Hf", 0.0357, 0.6542, 0.6993], ["N", 0.5872, 0.0957, 0.7206], ["Hf", 0.282, 0.65, 0.748], ["O", 0.606, 0.7772, 0.96], ["Hf", 0.8749, 0.605, 0.766], ["Hf", 0.2585, 0.926, 0.8697], ["O", 0.6519, 0.6633, 0.8399], ["Hf", 0.8429, 0.4585, 0.9296], ["Hf", 0.8689, 0.844, 0.7038], ["O", 0.0829, 0.7778, 0.8937], ["O", 0.1466, 0.2782, 0.7315], ["O", 0.4674, 0.6996, 0.7335], ["O", 0.8087, 0.1758, 0.6732], ["O", 0.726, 0.4595, 0.7972], ["O", 0.196, 0.0271, 0.913], ["O", 0.3394, 0.9944, 0.7802], ["O", 0.9359, 0.2076, 0.9161], ["O", 0.5322, 0.5041, 0.6731], ["Hf", 0.9932, 0.6138, 0.8657], ["O", 0.9018, 0.1972, 0.7875], ["O", 0.5103, 0.5039, 0.9591], ["Si", 0.9114, 0.0213, 0.868], ["O", 0.3474, 0.4987, 0.8525], ["O", 0.036, 0.0337, 0.9579], ["O", 0.473, 0.1908, 0.9083], ["O", 0.8806, 0.2443, 0.7297], ["O", 0.8044, 0.7447, 0.7899], ["O", 0.0285, 0.4807, 0.9006], ["Si", 0.8142, 0.7588, 0.8277], ["Hf", 0.2647, 0.296, 0.8582], ["N", 0.8708, 0.6717, 0.6764], ["O", 0.4053, 0.0245, 0.8365], ["O", 0.9018, 0.6882, 0.8395], ["O", 0.3098, 0.1182, 0.6709], ["O", 0.0562, 0.1907, 0.8692], ["O", 0.3208, 0.7464, 0.7885], ["O", 0.5226, 0.0289, 0.6674], ["O", 0.5938, 0.4669, 0.9051], ["O", 0.7938, 0.1891, 0.9627], ["O", 0.4721, 0.9622, 0.9609], ["Hf", 0.6456, 0.7481, 0.7622], ["O", 0.8063, 0.0828, 0.8631], ["Hf", 0.3439, 0.0109, 0.9378], ["Hf", 0.5342, 0.6698, 0.693], ["Hf", 0.7337, 0.079, 0.7507], ["O", 0.226, 0.2833, 0.8146], ["O", 0.3733, 0.907, 0.9036], ["O", 0.1689, 0.3511, 0.955], ["O", 0.7099, 0.2477, 0.846], ["Hf", 0.3504, 0.9726, 0.6968], ["N", 0.9847, 0.4402, 0.8371], ["Hf", 0.1744, 0.1453, 0.7004], ["O", 0.1864, 0.484, 0.7785], ["O", 0.0352, 0.9986, 0.7266], ["O", 0.1797, 0.7393, 0.8434]]}, "structure_after_r2scan": {"lattice_angstrom": [[9.567, 5.524, 0.0], [-9.567, 5.524, 0.0], [0.0, 0.0, 44.453]], "sites_fractional": [["Ga", 0.9996, 0.4942, 0.6305], ["Ga", 0.1671, 0.8287, 0.6302], ["Ga", 0.003, 0.9975, 0.6311], ["Ga", 0.1663, 0.3258, 0.6315], ["Ga", 0.3365, 0.6626, 0.6316], ["Ga", 0.332, 0.1572, 0.6305], ["Ga", 0.5034, 0.4952, 0.6307], ["Ga", 0.6731, 0.8313, 0.6308], ["Ga", 0.5027, 0.9969, 0.6259], ["Ga", 0.6682, 0.3282, 0.6305], ["Ga", 0.8403, 0.6658, 0.6344], ["Ga", 0.8318, 0.1637, 0.6309], ["N", 0.1689, 0.6614, 0.6169], ["N", 0.3331, 0.993, 0.6151], ["N", 0.1686, 0.1629, 0.6162], ["N", 0.3341, 0.4932, 0.6174], ["N", 0.5047, 0.8292, 0.6163], ["N", 0.5002, 0.3268, 0.6173], ["N", 0.6712, 0.6632, 0.6171], ["N", 0.836, 0.9997, 0.6171], ["N", 0.6698, 0.166, 0.6147], ["N", 0.8334, 0.4964, 0.6171], ["N", 0.0022, 0.8311, 0.6166], ["N", 0.0006, 0.3279, 0.6169], ["Ga", 0.1672, 0.6661, 0.573], ["Ga", 0.3323, 0.9991, 0.5719], ["Ga", 0.1666, 0.1663, 0.5728], ["Ga", 0.3332, 0.4988, 0.5733], ["Ga", 0.5007, 0.8318, 0.5725], ["Ga", 0.5, 0.3325, 0.573], ["Ga", 0.6681, 0.6663, 0.5733], ["Ga", 0.8338, 0.0002, 0.573], ["Ga", 0.6681, 0.1678, 0.5717], ["Ga", 0.8333, 0.5004, 0.5732], ["Ga", 0.9997, 0.8327, 0.5731], ["Ga", 0.0002, 0.3327, 0.573], ["N", 0.0, 0.5, 0.5584], ["N", 0.1667, 0.8333, 0.5584], ["N", 0.0, 0.0, 0.5584], ["N", 0.1667, 0.3333, 0.5584], ["N", 0.3333, 0.6667, 0.5584], ["N", 0.3333, 0.1667, 0.5584], ["N", 0.5, 0.5, 0.5584], ["N", 0.6667, 0.8333, 0.5584], ["N", 0.5, 0.0, 0.5584], ["N", 0.6667, 0.3333, 0.5584], ["N", 0.8333, 0.6667, 0.5584], ["N", 0.8333, 0.1667, 0.5584], ["Ga", 0.0, 0.5, 0.5143], ["Ga", 0.1667, 0.8333, 0.5143], ["Ga", 0.0, 0.0, 0.5143], ["Ga", 0.1667, 0.3333, 0.5143], ["Ga", 0.3333, 0.6667, 0.5143], ["Ga", 0.3333, 0.1667, 0.5143], ["Ga", 0.5, 0.5, 0.5143], ["Ga", 0.6667, 0.8333, 0.5143], ["Ga", 0.5, 0.0, 0.5143], ["Ga", 0.6667, 0.3333, 0.5143], ["Ga", 0.8333, 0.6667, 0.5143], ["Ga", 0.8333, 0.1667, 0.5143], ["N", 0.1667, 0.6667, 0.4999], ["N", 0.3333, 1.0, 0.4999], ["N", 0.1667, 0.1667, 0.4999], ["N", 0.3333, 0.5, 0.4999], ["N", 0.5, 0.8333, 0.4999], ["N", 0.5, 0.3333, 0.4999], ["N", 0.6667, 0.6667, 0.4999], ["N", 0.8333, 1.0, 0.4999], ["N", 0.6667, 0.1667, 0.4999], ["N", 0.8333, 0.5, 0.4999], ["N", 0.0, 0.8333, 0.4999], ["N", 1.0, 0.3333, 0.4999], ["Ga", 0.1667, 0.6667, 0.4559], ["Ga", 0.3333, 1.0, 0.4559], ["Ga", 0.1667, 0.1667, 0.4559], ["Ga", 0.3333, 0.5, 0.4559], ["Ga", 0.5, 0.8333, 0.4559], ["Ga", 0.5, 0.3333, 0.4559], ["Ga", 0.6667, 0.6667, 0.4559], ["Ga", 0.8333, 1.0, 0.4559], ["Ga", 0.6667, 0.1667, 0.4559], ["Ga", 0.8333, 0.5, 0.4559], ["Ga", 0.0, 0.8333, 0.4559], ["Ga", 1.0, 0.3333, 0.4559], ["N", 0.0, 0.5, 0.4415], ["N", 0.1667, 0.8333, 0.4415], ["N", 0.0, 0.0, 0.4415], ["N", 0.1667, 0.3333, 0.4415], ["N", 0.3333, 0.6667, 0.4415], ["N", 0.3333, 0.1667, 0.4415], ["N", 0.5, 0.5, 0.4415], ["N", 0.6667, 0.8333, 0.4415], ["N", 0.5, 0.0, 0.4415], ["N", 0.6667, 0.3333, 0.4415], ["N", 0.8333, 0.6667, 0.4415], ["N", 0.8333, 0.1667, 0.4415], ["Ga", 0.0, 0.5, 0.3975], ["Ga", 0.1667, 0.8333, 0.3975], ["Ga", 0.0, 0.0, 0.3975], ["Ga", 0.1667, 0.3333, 0.3975], ["Ga", 0.3333, 0.6667, 0.3975], ["Ga", 0.3333, 0.1667, 0.3975], ["Ga", 0.5, 0.5, 0.3975], ["Ga", 0.6667, 0.8333, 0.3975], ["Ga", 0.5, 0.0, 0.3975], ["Ga", 0.6667, 0.3333, 0.3975], ["Ga", 0.8333, 0.6667, 0.3975], ["Ga", 0.8333, 0.1667, 0.3975], ["N", 0.1667, 0.6667, 0.3831], ["N", 0.3333, 1.0, 0.3831], ["N", 0.1667, 0.1667, 0.3831], ["N", 0.3333, 0.5, 0.3831], ["N", 0.5, 0.8333, 0.3831], ["N", 0.5, 0.3333, 0.3831], ["N", 0.6667, 0.6667, 0.3831], ["N", 0.8333, 1.0, 0.3831], ["N", 0.6667, 0.1667, 0.3831], ["N", 0.8333, 0.5, 0.3831], ["N", 0.0, 0.8333, 0.3831], ["N", 1.0, 0.3333, 0.3831], ["H", 0.3333, 1.0, 0.3601], ["H", 0.1667, 0.1667, 0.3601], ["H", 0.3333, 0.5, 0.3601], ["H", 0.5, 0.8333, 0.3601], ["H", 0.6667, 0.6667, 0.3601], ["H", 0.6667, 0.1667, 0.3601], ["H", 0.8333, 0.5, 0.3601], ["H", 0.0, 0.8333, 0.3601], ["H", 1.0, 0.3333, 0.3601], ["Ga", 0.9992, 0.5048, 1.0], ["Ga", 0.1642, 0.8374, 0.0002], ["Ga", 0.999, 0.0038, 0.9992], ["Ga", 0.1633, 0.3364, 0.998], ["Ga", 0.3316, 0.6719, 0.0006], ["Ga", 0.3341, 0.1716, 0.0038], ["Ga", 0.499, 0.5045, 0.0014], ["Ga", 0.6611, 0.8304, 0.9989], ["Ga", 0.4984, 0.0005, 0.0013], ["Ga", 0.6666, 0.3413, 0.9993], ["Ga", 0.8337, 0.6798, 0.0012], ["Ga", 0.8263, 0.1687, 0.0017], ["N", 0.1644, 0.6709, 0.0145], ["N", 0.3315, 0.0018, 0.0153], ["N", 0.1653, 0.1728, 0.0142], ["N", 0.3298, 0.5023, 0.0137], ["N", 0.4987, 0.8348, 0.0153], ["N", 0.5015, 0.3401, 0.0155], ["N", 0.6632, 0.6685, 0.0157], ["N", 0.8289, 0.0001, 0.0131], ["N", 0.6603, 0.1719, 0.0152], ["N", 0.8351, 0.5094, 0.0138], ["N", 0.0022, 0.8415, 0.0154], ["N", 0.9977, 0.3361, 0.0138], ["Ga", 0.1663, 0.6674, 0.0583], ["Ga", 0.333, 0.9994, 0.0588], ["Ga", 0.1657, 0.1676, 0.0582], ["Ga", 0.3325, 0.4999, 0.058], ["Ga", 0.5002, 0.8334, 0.0586], ["Ga", 0.5013, 0.3348, 0.0589], ["Ga", 0.6662, 0.667, 0.0589], ["Ga", 0.8324, 0.9991, 0.0577], ["Ga", 0.6651, 0.1674, 0.0586], ["Ga", 0.8337, 0.5014, 0.058], ["Ga", 0.0007, 0.8346, 0.0587], ["Ga", 0.0004, 0.334, 0.058], ["N", 0.0, 0.5, 0.0728], ["N", 0.1667, 0.8333, 0.0728], ["N", 0.0, 0.0, 0.0728], ["N", 0.1667, 0.3333, 0.0728], ["N", 0.3333, 0.6667, 0.0728], ["N", 0.3333, 0.1667, 0.0728], ["N", 0.5, 0.5, 0.0728], ["N", 0.6667, 0.8333, 0.0728], ["N", 0.5, 0.0, 0.0728], ["N", 0.6667, 0.3333, 0.0728], ["N", 0.8333, 0.6667, 0.0728], ["N", 0.8333, 0.1667, 0.0728], ["Ga", 0.0, 0.5, 0.1169], ["Ga", 0.1667, 0.8333, 0.1169], ["Ga", 0.0, 0.0, 0.1169], ["Ga", 0.1667, 0.3333, 0.1169], ["Ga", 0.3333, 0.6667, 0.1169], ["Ga", 0.3333, 0.1667, 0.1169], ["Ga", 0.5, 0.5, 0.1169], ["Ga", 0.6667, 0.8333, 0.1169], ["Ga", 0.5, 0.0, 0.1169], ["Ga", 0.6667, 0.3333, 0.1169], ["Ga", 0.8333, 0.6667, 0.1169], ["Ga", 0.8333, 0.1667, 0.1169], ["N", 0.1667, 0.6667, 0.1313], ["N", 0.3333, 1.0, 0.1313], ["N", 0.1667, 0.1667, 0.1313], ["N", 0.3333, 0.5, 0.1313], ["N", 0.5, 0.8333, 0.1313], ["N", 0.5, 0.3333, 0.1313], ["N", 0.6667, 0.6667, 0.1313], ["N", 0.8333, 1.0, 0.1313], ["N", 0.6667, 0.1667, 0.1313], ["N", 0.8333, 0.5, 0.1313], ["N", 0.0, 0.8333, 0.1313], ["N", 1.0, 0.3333, 0.1313], ["Ga", 0.1667, 0.6667, 0.1753], ["Ga", 0.3333, 1.0, 0.1753], ["Ga", 0.1667, 0.1667, 0.1753], ["Ga", 0.3333, 0.5, 0.1753], ["Ga", 0.5, 0.8333, 0.1753], ["Ga", 0.5, 0.3333, 0.1753], ["Ga", 0.6667, 0.6667, 0.1753], ["Ga", 0.8333, 1.0, 0.1753], ["Ga", 0.6667, 0.1667, 0.1753], ["Ga", 0.8333, 0.5, 0.1753], ["Ga", 0.0, 0.8333, 0.1753], ["Ga", 1.0, 0.3333, 0.1753], ["N", 0.0, 0.5, 0.1897], ["N", 0.1667, 0.8333, 0.1897], ["N", 0.0, 0.0, 0.1897], ["N", 0.1667, 0.3333, 0.1897], ["N", 0.3333, 0.6667, 0.1897], ["N", 0.3333, 0.1667, 0.1897], ["N", 0.5, 0.5, 0.1897], ["N", 0.6667, 0.8333, 0.1897], ["N", 0.5, 0.0, 0.1897], ["N", 0.6667, 0.3333, 0.1897], ["N", 0.8333, 0.6667, 0.1897], ["N", 0.8333, 0.1667, 0.1897], ["Ga", 0.0, 0.5, 0.2337], ["Ga", 0.1667, 0.8333, 0.2337], ["Ga", 0.0, 0.0, 0.2337], ["Ga", 0.1667, 0.3333, 0.2337], ["Ga", 0.3333, 0.6667, 0.2337], ["Ga", 0.3333, 0.1667, 0.2337], ["Ga", 0.5, 0.5, 0.2337], ["Ga", 0.6667, 0.8333, 0.2337], ["Ga", 0.5, 0.0, 0.2337], ["Ga", 0.6667, 0.3333, 0.2337], ["Ga", 0.8333, 0.6667, 0.2337], ["Ga", 0.8333, 0.1667, 0.2337], ["N", 0.1667, 0.6667, 0.2481], ["N", 0.3333, 1.0, 0.2481], ["N", 0.1667, 0.1667, 0.2481], ["N", 0.3333, 0.5, 0.2481], ["N", 0.5, 0.8333, 0.2481], ["N", 0.5, 0.3333, 0.2481], ["N", 0.6667, 0.6667, 0.2481], ["N", 0.8333, 1.0, 0.2481], ["N", 0.6667, 0.1667, 0.2481], ["N", 0.8333, 0.5, 0.2481], ["N", 0.0, 0.8333, 0.2481], ["N", 1.0, 0.3333, 0.2481], ["H", 0.3333, 1.0, 0.271], ["H", 0.1667, 0.1667, 0.271], ["H", 0.3333, 0.5, 0.271], ["H", 0.5, 0.8333, 0.271], ["H", 0.6667, 0.6667, 0.271], ["H", 0.6667, 0.1667, 0.271], ["H", 0.8333, 0.5, 0.271], ["H", 0.0, 0.8333, 0.271], ["H", 1.0, 0.3333, 0.271], ["O", 0.0061, 0.5103, 0.9575], ["Hf", 0.4304, 0.3368, 0.9312], ["O", 0.3658, 0.1842, 0.9628], ["O", 0.2448, 0.7989, 0.7265], ["Hf", 0.4797, 0.815, 0.9294], ["O", 0.8345, 0.7583, 0.9638], ["O", 0.3093, 0.6683, 0.9591], ["Hf", 0.5955, 0.3077, 0.8756], ["O", 0.6938, 0.8226, 0.6728], ["O", 0.1808, 0.8184, 0.6719], ["O", 0.8515, 0.5063, 0.7249], ["O", 0.762, 0.9251, 0.7334], ["Hf", 0.8005, 0.3127, 0.8046], ["O", 0.6546, 0.9889, 0.918], ["Hf", 0.479, 0.6743, 0.8634], ["N", 0.4273, 0.2717, 0.786], ["O", 0.6247, 0.1486, 0.7823], ["Hf", 0.2826, 0.1108, 0.8096], ["O", 0.4759, 0.8209, 0.8408], ["O", 0.1415, 0.2923, 0.6729], ["O", 0.606, 0.901, 0.78], ["O", 0.1585, 0.8604, 0.9587], ["Hf", 0.1104, 0.5886, 0.8052], ["Hf", 0.879, 0.2908, 0.8721], ["O", 0.2204, 0.0792, 0.8548], ["N", 0.2972, 0.0774, 0.7265], ["Si", 0.7664, 0.1396, 0.9284], ["Hf", 0.4831, 0.1824, 0.7527], ["O", 0.5628, 0.3538, 0.7299], ["O", 0.4989, 0.5748, 0.7828], ["O", 0.3752, 0.6658, 0.6715], ["Hf", 0.9971, 0.8509, 0.9284], ["O", 0.9357, 0.4715, 0.7788], ["O", 0.7339, 0.2523, 0.9098], ["O", 0.8473, 0.6399, 0.9203], ["N", 0.1113, 0.0548, 0.7828], ["Hf", 0.0238, 0.3434, 0.7016], ["O", 0.5904, 0.7308, 0.9026], ["O", 0.4676, 0.3368, 0.8483], ["N", 0.6852, 0.656, 0.7243], ["O", 1.0, 0.4832, 0.6718], ["Hf", 0.6693, 0.6581, 0.9329], ["O", 0.2704, 0.3171, 0.9065], ["O", 0.8699, 0.9125, 0.84], ["O", 0.7977, 0.4531, 0.8809], ["O", 0.9759, 0.7612, 0.7311], ["O", 0.1166, 0.5309, 0.721], ["Hf", 0.4609, 0.9237, 0.8053], ["Hf", 0.0738, 0.1479, 0.9213], ["O", 0.0029, 0.9973, 0.6723], ["Hf", 0.6864, 0.4894, 0.7007], ["N", 0.9139, 0.9474, 0.9023], ["Hf", 0.0949, 0.2389, 0.7775], ["Hf", 0.1754, 0.5149, 0.9317], ["O", 0.0581, 0.7282, 0.7826], ["O", 0.3326, 0.6411, 0.9032], ["O", 0.6618, 0.3046, 0.6735], ["Si", 0.6543, 0.156, 0.6859], ["Hf", 0.5344, 0.4491, 0.8069], ["O", 0.6842, 0.3873, 0.9589], ["Hf", 0.1389, 0.9256, 0.7556], ["Hf", 0.0333, 0.6525, 0.6997], ["N", 0.5802, 0.0913, 0.7204], ["Hf", 0.277, 0.6464, 0.7482], ["O", 0.6045, 0.7809, 0.9594], ["Hf", 0.8659, 0.6017, 0.7658], ["Hf", 0.256, 0.9223, 0.8686], ["O", 0.6354, 0.6576, 0.8397], ["Hf", 0.8379, 0.4587, 0.9295], ["Hf", 0.8653, 0.8431, 0.7039], ["O", 0.0788, 0.7838, 0.8933], ["O", 0.1426, 0.277, 0.7312], ["O", 0.4616, 0.6971, 0.733], ["O", 0.8034, 0.1729, 0.6727], ["O", 0.7135, 0.4529, 0.796], ["O", 0.1861, 0.0339, 0.9148], ["O", 0.3303, 0.9905, 0.7803], ["O", 0.9282, 0.2104, 0.9156], ["O", 0.5292, 0.5015, 0.6729], ["Hf", 0.9845, 0.6159, 0.8663], ["O", 0.8926, 0.194, 0.7868], ["O", 0.5084, 0.5058, 0.9589], ["Si", 0.8991, 0.0161, 0.869], ["O", 0.3305, 0.4929, 0.8521], ["O", 0.0257, 0.0331, 0.9584], ["O", 0.4602, 0.1913, 0.9078], ["O", 0.8739, 0.2379, 0.7288], ["O", 0.7924, 0.7391, 0.7905], ["O", 0.0203, 0.4822, 0.9006], ["Si", 0.7987, 0.7526, 0.8283], ["Hf", 0.2552, 0.2906, 0.8584], ["N", 0.8673, 0.6685, 0.6762], ["O", 0.4007, 0.0226, 0.8359], ["O", 0.8856, 0.6812, 0.8402], ["O", 0.3068, 0.1164, 0.6707], ["O", 0.0511, 0.1751, 0.8708], ["O", 0.3102, 0.7422, 0.7882], ["O", 0.5185, 0.0268, 0.667], ["O", 0.587, 0.4664, 0.9052], ["O", 0.785, 0.1778, 0.9629], ["O", 0.4636, 0.9616, 0.9606], ["Hf", 0.6379, 0.7445, 0.7621], ["O", 0.8033, 0.0877, 0.8625], ["Hf", 0.3365, 0.0135, 0.9374], ["Hf", 0.5304, 0.6669, 0.6931], ["Hf", 0.7279, 0.076, 0.7509], ["O", 0.2127, 0.2758, 0.8151], ["O", 0.3676, 0.9091, 0.9037], ["O", 0.1631, 0.3488, 0.9555], ["O", 0.6967, 0.2459, 0.8458], ["Hf", 0.3474, 0.97, 0.6971], ["N", 0.974, 0.4382, 0.8371], ["Hf", 0.1704, 0.1428, 0.7006], ["O", 0.1765, 0.4779, 0.7787], ["O", 0.0302, 0.9975, 0.7265], ["O", 0.1684, 0.7364, 0.8429]]}, "definitions": "The barrier for holes is the channel's valence edge less the insulator's, and that for electrons is the insulator's conduction edge less the channel's. By our own rule, the glass's valence edge passes over one filled level for every 20 anions, which in oxides usually puts it 0.2 to 0.7 eV under the highest, and with nitrogen can put it further. Its conduction edge passes over up to as many empty levels that are spread over fewer than ten atoms.", "run_times": ["r²SCAN and HSE06 on the channel's crystal (4 atoms): 11 s on 16 vCPUs (Intel Xeon).", "melt, quench and vibrations of the glass with PET-MAD, 6 runs (102 atoms): 1,376 to 2,090 s each on 4 vCPUs (AMD EPYC).", "r²SCAN relaxation of the glass in the DFT code, 6 runs (102 atoms): 232 to 1,057 s each on 16 vCPUs (Intel Xeon).", "levels of the glass in the DFT code, once with HSE06 and twice with dielectric-dependent PBE0, 6 runs (102 atoms): 679 to 947 s each on 16 vCPUs (Intel Xeon).", "melt and quench of the insulator on the channel with PET-MAD, 10 runs (284 atoms): 782 to 2,667 s each on 16 vCPUs (AMD EPYC, Intel Xeon).", "r²SCAN relaxation of the stack in the DFT code, 10 runs (374 atoms): 452 to 1,276 s each on 16 vCPUs (Intel Xeon)."]}